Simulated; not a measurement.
{"formula": "SrTe3O8", "space_group": "P4_2/m", "property": "Seebeck coefficient against doping and temperature", "of": {"carriers": "electrons"}, "method": {"name": "Boltzmann equation at a constant relaxation time, on r²SCAN's bands with spin–orbit coupling", "program": "The DFT code and BoltzTraP2 26.3.1", "known_error": "In our only tests with gaps over 1 eV in r²SCAN, on three oxides and TiCoSb, whose gaps reach 2.2 eV, it fell short of all 14 measured coefficients, typically by a third."}, "notes": ["BoltzTraP2 interpolated the bands from 300 k-points that symmetry leaves distinct, and misses further points near the edges by about 1 meV.", "Each mass is that of one parabolic band with as many electrons and the same conductivity or Seebeck coefficient.", "The values without an axis are for grains of all orientations side by side.", "While one sign of carrier conducts, the coefficient depends on how the relaxation time changes with energy, and not on its length. The second set of values has scattering in proportion to the density of states, which in doped crystals missed measurements by more, nearly always falling short, and sometimes had the wrong sign.", "The highest power factor is sought among the dopings of 10¹⁷ to 10²¹ per cm³ that give the coefficient the carriers' own sign, and leave the Fermi level within 0.5 eV of the gap.", "Doping only moves the Fermi level in the static crystal's bands, which is crude at 10²¹ per cm³. Phonon drag and polarons are left out, and whether the crystal can be so doped or so heated isn't calculated.", "The remaining notes are on the crystal's structure and ground state.", "The gap in r²SCAN is typically 20 to 30% too narrow, by our tests."], "structure": {"cell": {"a": 6.87, "c": 6.776}, "sites": [["Sr", "2e", 0, 0, 0.25], ["Te", "2c", 0, 0.5, 0], ["Te", "4j", 0.436, 0.2169, 0], ["O", "4j", 0.119, 0.2453, 0], ["O", "4j", 0.3231, 0.9541, 0], ["O", "8k", 0.1852, 0.5901, 0.1947]], "relaxed_in": "r²SCAN", "starting_structure": "a measured one from the Crystallography Open Database"}, "values": {"net_doping_per_cm3": [1e+18, 1e+19, 1e+20, 1e+21], "seebeck_coefficient_microvolt_per_K": {"300 K": [-538, -342, -163, -53], "600 K": [-641, -444, -252, -99], "900 K": [-699, -501, -306, -131]}, "seebeck_coefficient_with_scattering_by_density_of_states_microvolt_per_K": {"300 K": [-475, -280, -107, -18], "600 K": [-573, -376, -188, -58], "900 K": [-636, -439, -247, -99]}, "seebeck_coefficient_by_axis_microvolt_per_K": {"a": {"300 K": [-525, -329, -147, -31], "600 K": [-610, -412, -219, -55], "900 K": [-654, -456, -260, -76]}, "c": {"300 K": [-543, -347, -169, -58], "600 K": [-652, -454, -263, -108], "900 K": [-711, -513, -318, -141]}}, "conductivity_over_relaxation_time_1e18_per_ohm_m_s": {"300 K": [0.042, 0.42, 4.1, 33], "600 K": [0.038, 0.38, 3.7, 32], "900 K": [0.035, 0.35, 3.4, 31]}, "conductivity_over_relaxation_time_by_axis_1e18_per_ohm_m_s": {"a": {"300 K": [0.019, 0.18, 1.7, 8.8], "600 K": [0.014, 0.14, 1.3, 7.8], "900 K": [0.011, 0.11, 1.0, 6.6]}, "c": {"300 K": [0.09, 0.9, 8.9, 82], "600 K": [0.086, 0.86, 8.5, 81], "900 K": [0.083, 0.83, 8.2, 78]}}, "fermi_level_above_the_conduction_band_bottom_eV": {"300 K": [-0.1, -0.04, 0.04, 0.21], "600 K": [-0.25, -0.13, 0.0, 0.19], "900 K": [-0.44, -0.26, -0.07, 0.17]}, "conductivity_mass_in_electron_masses": {"300 K": [0.67, 0.67, 0.69, 0.85], "600 K": [0.74, 0.74, 0.76, 0.88], "900 K": [0.81, 0.81, 0.82, 0.92]}, "seebeck_mass_in_electron_masses": {"300 K": [1.4, 1.4, 1.5, 1.8], "600 K": [1.6, 1.6, 1.6, 1.8], "900 K": [1.6, 1.6, 1.7, 1.7]}, "highest_power_factor_over_relaxation_time_1e10_W_per_m_K2_s": {"300 K": 11, "600 K": 33, "900 K": 54}, "doping_at_that_power_factor_per_cm3": {"300 K": 2e+20, "600 K": 6e+20, "900 K": 7e+20}, "seebeck_coefficient_at_that_power_factor_microvolt_per_K": {"300 K": -119, "600 K": -131, "900 K": -152}, "gap_of_these_bands_eV": 2.95}, "ground_state": {"method": "r²SCAN", "program": "dft", "energy_above_hull_meV_per_atom": 0, "magnetic_order": "none"}, "notes_on_the_results": {"notes": ["The bands have a gap of 2.95 eV, against a gap of 2.98 eV without spin–orbit coupling.", "Within 0.3 eV of their bottom, the conduction bands have minima at R (2 valleys) and at R (2 valleys, 0.21 eV higher). Valleys with a barrier of under 15 meV between them count as one."]}, "run_times": {"this_property": ["r²SCAN+SOC single point with band energies, 4 runs (24 atoms, 36 k-points): from 23 s (bands at 26 k-points) to 65 s (bands at 90 k-points) on 16 vCPUs (AMD EPYC), summing to 3.4 min.", "BoltzTraP2, band interpolation and Boltzmann transport (24 atoms, 14 bands, 300 irreducible k-points): 5 s on 4 vCPUs (AMD EPYC).", "BoltzTraP2, band interpolation and search for valleys (24 atoms, 14 bands, 300 irreducible k-points): 2 s on 4 vCPUs (AMD EPYC).", "Together these used 55 vCPU-minutes."]}}